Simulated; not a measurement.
{"formula": "SrCaSi", "space_group": "Pnma", "property": "point defect", "of": {"defect": "Li on Sr's site"}, "method": {"name": "HSE06 supercell at one k-point, with the atoms held where r²SCAN left them after a search in PBEsol, and corrected for its size", "program": "VASP 6.6.1, with our DFT code for the band gap and the permittivities, and pydefect 0.10.1 for the correction", "known_error": "Only two deep acceptors' levels were checked, which were 0.06 and 0.13 eV deeper than measured."}, "notes": ["Charges from +1 to −1 were calculated, in a supercell of 48 atoms whose images lie 12.2 Å apart. There, at one mean-value k-point, away from Γ, VASP relaxed ten defect structures with PBEsol, and then, with r²SCAN, the best at each charge that the defect held. A relaxation stops, often at its first step in the second functional, once it is predicted to gain under 4 meV more in the first or 8 meV in the second, and that gain is counted. One that runs out of steps may have up to 50 meV left. The size correction (after Kumagai and Oba) uses a static permittivity of 23 to 26 by axis.", "Only the nearest neighbours are listed, so longer bonds may be left out.", "A shallow level's depth isn't the hybrid's own, since the model takes its mass and permittivity from the study in r²SCAN."], "caution": "Some of these results are doubtful; see the notes after them.", "values": {"host_band_gap_eV": 0.86, "stable_charges": [0, -1], "transition_levels": [{"charges": "0/-1", "above_valence_band_eV": 0.01, "below_conduction_band_eV": 0.84, "kind": "shallow acceptor"}]}, "structure": {"cell": {"a": 8.098, "b": 4.933, "c": 9.097}, "sites": [["Sr", "4c", 0.0222, 0.25, 0.1794], ["Ca", "4c", 0.1475, 0.25, 0.5744], ["Si", "4c", 0.2681, 0.25, 0.895]], "relaxed_in": "r²SCAN", "starting_structure": "a measured one from the Crystallography Open Database"}, "ground_state": {"method": "r²SCAN", "program": "our DFT code", "energy_above_hull_meV_per_atom": 0, "magnetic_order": "none"}, "notes_on_the_results": {"notes": ["VASP then ran HSE06 on two of the defect's structures and on the perfect cell, with the atoms held. Those are the states that were stable in r²SCAN or might become so, and the hybrid hasn't tested any other charge. The valence-band top is the perfect cell's highest level, moved by r²SCAN's step from its k-point to the true top, and the gap of 0.9 eV is HSE06's by our DFT code.", "As the Fermi level rises through the gap, the defect's charge goes from 0 to −1. (0/−1) is shallow: no deeper state of its hole was found, and a hydrogen-like model with a calculated band mass of 0.65 free-electron masses binds it by roughly 0.015 eV. No positive state was found to be stable in the gap.", "Counting from the valence-band top, the study from r²SCAN's energies, in the same gap, has (0/−1) shallow, about 0.015 eV from the valence-band top by a hydrogen-like model.", "At a charge of −1, it has 3 Si at 2.91 to 3.61 Å and 5 Ca at 3.49 to 3.69 Å, where Sr had 5 Si at 3.26 to 3.58 Å and 6 Ca at 3.60 to 3.81 Å (of which 1 Ca is now 3.94 Å away and 2 Si are now 3.81 to 3.86 Å away), and lies 0.4 Å off the site.", "In HSE06 some of the charge is in a band at a charge of 0, so that state is left out.", "These further numbers aren't settled. A state at a charge of 0 isn't counted, since some of the charge is in a band. If it is counted, then by HSE06's own states, at 0 and −1, (0/−1) lies 0.14 eV above the valence-band top. The energy of so spread a hole depends on the cell. At its one k-point, the perfect crystal's highest filled level lies 0.05 eV below the valence-band top, and the hole gains up to 0.09 eV by exchange with itself.", "The remaining notes are on the crystal's structure and ground state.", "At its size, the gap in r²SCAN is typically 20 to 40% too narrow, by our tests, and can be under half the real one."]}, "run_times": {"this_property": ["Our DFT code, r²SCAN single point (12 atoms, 45 k-points): 8 s on 4 vCPUs (AMD EPYC).", "Our DFT code, HSE06 single point with band energies (12 atoms, 54 k-points, bands at 3 k-points): 2.5 min on 16 vCPUs (AMD EPYC).", "Our DFT code, r²SCAN single point with band energies (12 atoms, 54 k-points, bands at 4 k-points): 9 s on 4 vCPUs (AMD EPYC).", "Our DFT code, r²SCAN DFPT Γ-point phonons, permittivity and Born charges with their ground state (12 atoms, 108 k-points, 500-point k-mesh for the density and further k-points of its own for the field's response): 2.3 min on 16 vCPUs (AMD EPYC).", "pydefect, finite-size charge corrections, 10 runs: 2 to 3 s each on 4 vCPUs (AMD EPYC), summing to 22 s.", "Its runs, timed or not, include those on the perfect crystal, and the semilocal search for the defect's structures."]}}